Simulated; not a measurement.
{"series": "recombinative desorption, as the top layers change (reaction: H* + H* → H₂(g); crystal: Si; face: (001)-2×1; cover of the other sites: H; site: the two atoms of one dimer)", "what_changes": "the top layers", "about": "These values are gathered from the members' own records, and the series may have further members that aren't given here. A pair of members is compared in the methods that have both. The methods disagree on it if two put it in opposite orders, each by more than any stated margin, and it's otherwise too close to tell if one is within that margin. Signs are counted likewise. A percentage is null where the mean size is within the margin. Agreement between methods doesn't show that they're right.", "quantities": [{"quantity": "the barrier from the lowest earlier minimum on the surface to the saddle, in eV", "methods_and_checks": ["Plane-wave PAW DFT on slabs in the DFT code, with no zero-point terms. A learned potential proposed the structures, r²SCAN+rVV10 converged them, and any other method is a single point on those. This sort of step missed our check against measurements. Against 6 measured barriers to the desorption of H₂ from Si, Ge and diamond, and of HCl and HBr from Ge, with zero-point terms added and the lowest of our mechanisms for each, r²SCAN+rVV10 was off by 0.33 eV on average (15% of their mean size), and too high in 4. On the same structures the error was 0.34 eV (15%) in HSE06-D3(BJ), 0.43 eV (19%) in rev-vdW-DF2, 0.49 eV (21%) in RPBE. Of 8 differences over 0.3 eV between those cases, r²SCAN+rVV10 had the right sign in 8, and was off by 0.63 eV (39%) on average. Most of the references rest on desorption peaks with an assumed prefactor, and are uncertain by about 15%. The largest misses, on diamond, are each for one mechanism. RPBE has no dispersion term, so can put a state that dispersion binds, as it does a large adsorbed molecule, far too high. The methods' agreement is therefore also counted without it. A value “on a cluster” is a hybrid's on the slab, corrected to the named method on a cluster that is cut from it, and so isn't independent of that hybrid's."], "members": [{"member": "the crystal's own, at the two atoms of one dimer (Si–H and Si–H)", "r²SCAN+rVV10": 2.69, "CCSD(T) on a cluster": 2.88, "HSE06-D3(BJ)": 2.65, "rev-vdW-DF2": 2.52, "RPBE": 2.54, "ωB97M-V on a cluster": 2.86}, {"member": "with its top layer of Ge, at the two atoms of one dimer (Ge–H and Ge–H)", "r²SCAN+rVV10": 2.28, "CCSD(T) on a cluster": 2.55, "HSE06-D3(BJ)": 2.31, "rev-vdW-DF2": 2.05, "RPBE": 2.09, "ωB97M-V": 2.61}, {"member": "with its top three layers of Ge, at the two atoms of one dimer (Ge–H and Ge–H)", "note": "Its own record lists a doubt.", "r²SCAN+rVV10": 2.24, "HSE06-D3(BJ)": 2.27, "rev-vdW-DF2": 1.97, "RPBE": 2.01, "ωB97M-V on a cluster": 2.52}, {"member": "with its top two layers of Ge, at the two atoms of one dimer (Ge–H and Ge–H)", "note": "Its own record lists a doubt.", "r²SCAN+rVV10": 2.26, "HSE06-D3(BJ)": 2.28, "rev-vdW-DF2": 2.0, "RPBE": 2.04, "ωB97M-V on a cluster": 2.53}], "agreement": {"margin": 0.03, "all methods but CCSD(T) on a cluster and RPBE and ωB97M-V on a cluster": {"on_each_member's_sign": {"agree": 4, "disagree": 0}, "on_each_pair's_order": {"agree": 4, "disagree": 0, "too_close_to_tell": 2}}, "all methods": {"on_each_member's_sign": {"agree": 4, "disagree": 0}, "on_each_pair's_order": {"agree": 4, "disagree": 0, "too_close_to_tell": 2}}, "HSE06-D3(BJ) against r²SCAN+rVV10": {"on_each_member's_sign": {"agree": 4, "disagree": 0}, "on_each_pair's_order": {"agree": 4, "disagree": 0, "too_close_to_tell": 2}, "mean_difference": 0.01, "mean_absolute_difference_as_percent_of_the_mean_size": 1.3, "mean_absolute_difference_in_changes_between_members_as_percent_of_their_mean_size": 16.1}, "rev-vdW-DF2 against r²SCAN+rVV10": {"on_each_member's_sign": {"agree": 4, "disagree": 0}, "on_each_pair's_order": {"agree": 4, "disagree": 0, "too_close_to_tell": 2}, "mean_difference": -0.232, "mean_absolute_difference_as_percent_of_the_mean_size": 9.8, "mean_absolute_difference_in_changes_between_members_as_percent_of_their_mean_size": 24.1}, "RPBE against r²SCAN+rVV10": {"on_each_member's_sign": {"agree": 4, "disagree": 0}, "on_each_pair's_order": {"agree": 4, "disagree": 0, "too_close_to_tell": 2}, "mean_difference": -0.198, "mean_absolute_difference_as_percent_of_the_mean_size": 8.3, "mean_absolute_difference_in_changes_between_members_as_percent_of_their_mean_size": 19.7}, "ωB97M-V on a cluster against r²SCAN+rVV10": {"on_each_member's_sign": {"agree": 3, "disagree": 0}, "on_each_pair's_order": {"agree": 2, "disagree": 0, "too_close_to_tell": 1}, "mean_difference": 0.24, "mean_absolute_difference_as_percent_of_the_mean_size": 10.0, "mean_absolute_difference_in_changes_between_members_as_percent_of_their_mean_size": 24.4}, "CCSD(T) on a cluster against r²SCAN+rVV10": {"on_each_member's_sign": {"agree": 2, "disagree": 0}, "on_each_pair's_order": {"agree": 1, "disagree": 0}, "mean_difference": 0.23, "mean_absolute_difference_as_percent_of_the_mean_size": 9.3, "mean_absolute_difference_in_changes_between_members_as_percent_of_their_mean_size": 19.5}}}, {"quantity": "the largest rise on the whole way from the reactants to the products, any desorption included, in eV", "methods_and_checks": ["Plane-wave PAW DFT on slabs in the DFT code, with no zero-point terms. A learned potential proposed the structures, r²SCAN+rVV10 converged them, and any other method is a single point on those. This sort of step missed our check against measurements. Against 6 measured barriers to the desorption of H₂ from Si, Ge and diamond, and of HCl and HBr from Ge, with zero-point terms added and the lowest of our mechanisms for each, r²SCAN+rVV10 was off by 0.33 eV on average (15% of their mean size), and too high in 4. On the same structures the error was 0.34 eV (15%) in HSE06-D3(BJ), 0.43 eV (19%) in rev-vdW-DF2, 0.49 eV (21%) in RPBE. Of 8 differences over 0.3 eV between those cases, r²SCAN+rVV10 had the right sign in 8, and was off by 0.63 eV (39%) on average. Most of the references rest on desorption peaks with an assumed prefactor, and are uncertain by about 15%. The largest misses, on diamond, are each for one mechanism. RPBE has no dispersion term, so can put a state that dispersion binds, as it does a large adsorbed molecule, far too high. The methods' agreement is therefore also counted without it. A value “on a cluster” is a hybrid's on the slab, corrected to the named method on a cluster that is cut from it, and so isn't independent of that hybrid's."], "members": [{"member": "the crystal's own, at the two atoms of one dimer (Si–H and Si–H)", "r²SCAN+rVV10": 2.69, "CCSD(T) on a cluster": 2.88, "HSE06-D3(BJ)": 2.65, "rev-vdW-DF2": 2.52, "RPBE": 2.54, "ωB97M-V on a cluster": 2.86}, {"member": "with its top layer of Ge, at the two atoms of one dimer (Ge–H and Ge–H)", "r²SCAN+rVV10": 2.28, "CCSD(T) on a cluster": 2.55, "HSE06-D3(BJ)": 2.31, "rev-vdW-DF2": 2.05, "RPBE": 2.09, "ωB97M-V": 2.61}, {"member": "with its top three layers of Ge, at the two atoms of one dimer (Ge–H and Ge–H)", "note": "Its own record lists a doubt.", "r²SCAN+rVV10": 2.24, "HSE06-D3(BJ)": 2.27, "rev-vdW-DF2": 1.97, "RPBE": 2.01, "ωB97M-V on a cluster": 2.52}, {"member": "with its top two layers of Ge, at the two atoms of one dimer (Ge–H and Ge–H)", "note": "Its own record lists a doubt.", "r²SCAN+rVV10": 2.26, "HSE06-D3(BJ)": 2.28, "rev-vdW-DF2": 2.0, "RPBE": 2.04, "ωB97M-V on a cluster": 2.53}], "agreement": {"margin": 0.03, "all methods but CCSD(T) on a cluster and RPBE and ωB97M-V on a cluster": {"on_each_member's_sign": {"agree": 4, "disagree": 0}, "on_each_pair's_order": {"agree": 4, "disagree": 0, "too_close_to_tell": 2}}, "all methods": {"on_each_member's_sign": {"agree": 4, "disagree": 0}, "on_each_pair's_order": {"agree": 4, "disagree": 0, "too_close_to_tell": 2}}, "HSE06-D3(BJ) against r²SCAN+rVV10": {"on_each_member's_sign": {"agree": 4, "disagree": 0}, "on_each_pair's_order": {"agree": 4, "disagree": 0, "too_close_to_tell": 2}, "mean_difference": 0.01, "mean_absolute_difference_as_percent_of_the_mean_size": 1.3, "mean_absolute_difference_in_changes_between_members_as_percent_of_their_mean_size": 16.1}, "rev-vdW-DF2 against r²SCAN+rVV10": {"on_each_member's_sign": {"agree": 4, "disagree": 0}, "on_each_pair's_order": {"agree": 4, "disagree": 0, "too_close_to_tell": 2}, "mean_difference": -0.232, "mean_absolute_difference_as_percent_of_the_mean_size": 9.8, "mean_absolute_difference_in_changes_between_members_as_percent_of_their_mean_size": 24.1}, "RPBE against r²SCAN+rVV10": {"on_each_member's_sign": {"agree": 4, "disagree": 0}, "on_each_pair's_order": {"agree": 4, "disagree": 0, "too_close_to_tell": 2}, "mean_difference": -0.198, "mean_absolute_difference_as_percent_of_the_mean_size": 8.3, "mean_absolute_difference_in_changes_between_members_as_percent_of_their_mean_size": 19.7}, "ωB97M-V on a cluster against r²SCAN+rVV10": {"on_each_member's_sign": {"agree": 3, "disagree": 0}, "on_each_pair's_order": {"agree": 2, "disagree": 0, "too_close_to_tell": 1}, "mean_difference": 0.24, "mean_absolute_difference_as_percent_of_the_mean_size": 10.0, "mean_absolute_difference_in_changes_between_members_as_percent_of_their_mean_size": 24.4}, "CCSD(T) on a cluster against r²SCAN+rVV10": {"on_each_member's_sign": {"agree": 2, "disagree": 0}, "on_each_pair's_order": {"agree": 1, "disagree": 0}, "mean_difference": 0.23, "mean_absolute_difference_as_percent_of_the_mean_size": 9.3, "mean_absolute_difference_in_changes_between_members_as_percent_of_their_mean_size": 19.5}}}, {"quantity": "the reaction energy, in eV", "methods_and_checks": ["Plane-wave PAW DFT on slabs in the DFT code, with no zero-point terms. A learned potential proposed the structures, r²SCAN+rVV10 converged them, and any other method is a single point on those. This sort of step missed our check against measurements. Against 6 measured barriers to the desorption of H₂ from Si, Ge and diamond, and of HCl and HBr from Ge, with zero-point terms added and the lowest of our mechanisms for each, r²SCAN+rVV10 was off by 0.33 eV on average (15% of their mean size), and too high in 4. On the same structures the error was 0.34 eV (15%) in HSE06-D3(BJ), 0.43 eV (19%) in rev-vdW-DF2, 0.49 eV (21%) in RPBE. Of 8 differences over 0.3 eV between those cases, r²SCAN+rVV10 had the right sign in 8, and was off by 0.63 eV (39%) on average. Most of the references rest on desorption peaks with an assumed prefactor, and are uncertain by about 15%. The largest misses, on diamond, are each for one mechanism. RPBE has no dispersion term, so can put a state that dispersion binds, as it does a large adsorbed molecule, far too high. The methods' agreement is therefore also counted without it. A value “on a cluster” is a hybrid's on the slab, corrected to the named method on a cluster that is cut from it, and so isn't independent of that hybrid's."], "members": [{"member": "the crystal's own, at the two atoms of one dimer (Si–H and Si–H)", "r²SCAN+rVV10": 2.23, "CCSD(T) on a cluster": 2.19, "HSE06-D3(BJ)": 2.2, "rev-vdW-DF2": 1.97, "RPBE": 1.85, "ωB97M-V on a cluster": 2.31}, {"member": "with its top layer of Ge, at the two atoms of one dimer (Ge–H and Ge–H)", "r²SCAN+rVV10": 1.53, "CCSD(T) on a cluster": 1.6, "HSE06-D3(BJ)": 1.53, "rev-vdW-DF2": 1.15, "RPBE": 1.01, "ωB97M-V": 1.68}, {"member": "with its top three layers of Ge, at the two atoms of one dimer (Ge–H and Ge–H)", "note": "Its own record lists a doubt.", "r²SCAN+rVV10": 1.4, "HSE06-D3(BJ)": 1.41, "rev-vdW-DF2": 0.96, "RPBE": 0.82, "ωB97M-V on a cluster": 1.49}, {"member": "with its top two layers of Ge, at the two atoms of one dimer (Ge–H and Ge–H)", "note": "Its own record lists a doubt.", "r²SCAN+rVV10": 1.43, "HSE06-D3(BJ)": 1.43, "rev-vdW-DF2": 1.01, "RPBE": 0.87, "ωB97M-V on a cluster": 1.51}], "agreement": {"margin": 0.03, "all methods but CCSD(T) on a cluster and RPBE and ωB97M-V on a cluster": {"on_each_member's_sign": {"agree": 4, "disagree": 0}, "on_each_pair's_order": {"agree": 5, "disagree": 0, "too_close_to_tell": 1}}, "all methods": {"on_each_member's_sign": {"agree": 4, "disagree": 0}, "on_each_pair's_order": {"agree": 5, "disagree": 0, "too_close_to_tell": 1}}, "HSE06-D3(BJ) against r²SCAN+rVV10": {"on_each_member's_sign": {"agree": 4, "disagree": 0}, "on_each_pair's_order": {"agree": 5, "disagree": 0, "too_close_to_tell": 1}, "mean_difference": -0.005, "mean_absolute_difference_as_percent_of_the_mean_size": 0.6, "mean_absolute_difference_in_changes_between_members_as_percent_of_their_mean_size": 4.6}, "rev-vdW-DF2 against r²SCAN+rVV10": {"on_each_member's_sign": {"agree": 4, "disagree": 0}, "on_each_pair's_order": {"agree": 5, "disagree": 0, "too_close_to_tell": 1}, "mean_difference": -0.375, "mean_absolute_difference_as_percent_of_the_mean_size": 22.8, "mean_absolute_difference_in_changes_between_members_as_percent_of_their_mean_size": 22.4}, "RPBE against r²SCAN+rVV10": {"on_each_member's_sign": {"agree": 4, "disagree": 0}, "on_each_pair's_order": {"agree": 5, "disagree": 0, "too_close_to_tell": 1}, "mean_difference": -0.51, "mean_absolute_difference_as_percent_of_the_mean_size": 31.0, "mean_absolute_difference_in_changes_between_members_as_percent_of_their_mean_size": 24.7}, "ωB97M-V on a cluster against r²SCAN+rVV10": {"on_each_member's_sign": {"agree": 3, "disagree": 0}, "on_each_pair's_order": {"agree": 2, "disagree": 0, "too_close_to_tell": 1}, "mean_difference": 0.0833, "mean_absolute_difference_as_percent_of_the_mean_size": 4.9, "mean_absolute_difference_in_changes_between_members_as_percent_of_their_mean_size": 1.2}, "CCSD(T) on a cluster against r²SCAN+rVV10": {"on_each_member's_sign": {"agree": 2, "disagree": 0}, "on_each_pair's_order": {"agree": 1, "disagree": 0}, "mean_difference": 0.015, "mean_absolute_difference_as_percent_of_the_mean_size": 2.9, "mean_absolute_difference_in_changes_between_members_as_percent_of_their_mean_size": 15.7}}}]}